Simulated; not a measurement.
{"formula": "P4O10", "space_group": "R3c", "property": "the cohesive energy", "method": {"name": "diffusion Monte Carlo on cohesion, starting from the crystal as relaxed in r²SCAN+rVV10", "program": "QMCPACK 4.4.0; Quantum ESPRESSO 7.5", "as_run": ["QMCPACK calculated the energy by diffusion Monte Carlo, with the nodes of LDA's orbitals, for the structure that r²SCAN+rVV10 relaxed, and moved no atom."], "by_quantity": ["cohesive energy: diffusion Monte Carlo"], "in_general": "Fixed-node diffusion Monte Carlo on LDA's orbitals with ccECP pseudopotentials, extrapolated from two supercells and two time steps, without vibrations or spin–orbit coupling. In our tests this set-up missed twelve simple crystals' measurements without zero-point energy (Goldzak et al., 2022) by 0.05 eV per atom on average and 0.12 at most. r²SCAN's average was 0.06. This set-up missed some compounds of Ti or later groups' metals by up to 0.8. Quantum ESPRESSO gives the crystal's orbitals and size corrections, and QMCPACK its energy. The free atoms are QMCPACK's on PySCF's orbitals, or PySCF's alone for H, Li, Be, Na and Mg. Our own scripts extrapolate the energies.", "caveats": ["The error is that of the walks' statistics and of the extrapolation from two supercells to an endless crystal, with an allowance for the fixed nodes and the pseudopotentials. That allowance, 0.06 eV per atom, mostly cancels between two forms of one formula. But a run scatters by about 0.02, or about its statistical error where that is larger, and such scatter doesn't cancel."]}, "notes": ["QMCPACK calculated the energy by diffusion Monte Carlo, with the nodes of LDA's orbitals, for the structure that r²SCAN+rVV10 relaxed, and moved no atom.", "The error is that of the walks' statistics and of the extrapolation from two supercells to an endless crystal, with an allowance for the fixed nodes and the pseudopotentials. That allowance, 0.06 eV per atom, mostly cancels between two forms of one formula. But a run scatters by about 0.02, or about its statistical error where that is larger, and such scatter doesn't cancel. The statistical error is a chosen aim, which longer walks would lower."], "structure": {"cell": {"a": 9.924, "c": 13.397}, "sites": [["P", "6a", 0, 0, 0], ["P", "18b", 0.0054, 0.1658, 0.1714], ["O", "6a", 0, 0, 0.3927], ["O", "18b", 0.0071, 0.1485, 0.0525], ["O", "18b", 0.0098, 0.3047, 0.2073], ["O", "18b", 0.1475, 0.005, 0.7043]], "relaxed_in": "r²SCAN+rVV10", "starting_structure": "a measured one from the Crystallography Open Database"}, "values": {"cohesive_energy_by_diffusion_Monte_Carlo_in_eV_per_atom": 5.01, "correction_by_diffusion_Monte_Carlo_to_the_cohesive_energy_in_eV_per_atom": -0.14}, "notes_on_the_results": {"notes": ["Cohesive energy by diffusion Monte Carlo: 5.01 ± 0.08 eV per atom, from free atoms with the same pseudopotentials, without zero-point motion.", "r²SCAN+rVV10 itself gives 5.15 eV per atom, so the correction by diffusion Monte Carlo is −0.14 ± 0.08.", "The walks were in supercells of 28 and 84 atoms at a time step of 0.025 Ha⁻¹, and in the smaller at 0.05 too. Their cohesive energies were first corrected in LDA, by +0.001 and +0.000 eV per atom for their k-points, and by −0.220 and −0.073 for their size, after Kwee, Zhang and Krakauer (2008). The extrapolation to an endless crystal then changes the larger's by +0.024, and that to no time step by −0.086. The walks' statistics alone give an error of 0.026."], "on_the_method": {"uncertainty_of_the_calculation": {"cohesive energy": "0.08 eV per atom"}}}, "run_times": {"this_calculation": ["Quantum ESPRESSO, LDA ground states without and with the KZK finite-size correction (28 atoms, 4×4×4 k-mesh, 420 Ry cutoff): 9.3 min on 32 vCPUs (Intel Xeon)."]}}